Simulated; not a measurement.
{"fragment": "Al(C2H5)2(dmap)", "formula": "AlC9H22NO", "abbreviations": {"dmap": "1-dimethylamino-2-propoxide, C5H12NO"}, "face": "θ-CuAl₂(001)", "about": "Part of a network of reactions for the thermal atomic layer deposition of CuAl2 on itself. The slab was cut from the crystal at rev-vdW-DF2's lattice (a = 6.044, c = 4.870 Å), and is 7.1 Å thick, with its lowest 55% of atoms held and Al outermost. In rev-vdW-DF2 it had the lowest surface energy of 29 endings of 9 low-index faces that aren't polar, each in its smallest cell, at chemical potentials midway between those of the film's equilibria with its two neighbouring solids. In rev-vdW-DF2's tests of this slab with Cl, CO and an adatom, a finer k-mesh than the energies' moved an energy of adsorption by up to 0.07 eV (5.8%), a wider cell (where the site was the same) by 0.02 eV (1.8%), and more held layers by 0.10 eV (8.0%), where the percentages are of those energies' mean size. The film is taken to be this form of the crystal, though it may grow in another, or be amorphous.", "method": "Plane-wave PAW DFT. rev-vdW-DF2 made the structures and vibrations, from starts that learned potentials proposed, and r²SCAN+rVV10, optB88-vdW and RPBE are single points on those structures. optB88-vdW is close kin to rev-vdW-DF2, so their agreement shows little, and RPBE has no dispersion, so it binds large fragments too weakly. A star marks what is adsorbed. Each fragment is alone in its cell on a clean face, where a film that grows is crowded and rough. Energies are electronic, with no zero-point energy unless they say so. The slab is Al80Cu30, with its lowest 60 atoms held, in a cell of 1.83 nm² by 27.5 Å, with a dipole correction. Its k-mesh is 2×2 shifted for structures and 3×3 for energies, which are extrapolated from a Gaussian smearing of 0.2 eV. Each energy had a search for lower electronic states. rev-vdW-DF2's also tested for a magnet, and the other methods have spin only where it found one. Free molecules and solids were relaxed in rev-vdW-DF2 too, in cells and meshes of their own, and each method has one cutoff for them and the slab. Atoms count as bonded within 1.22 times the sum of their covalent radii plus 0.1 Å, and hollows of different stacking aren't told apart. Wavenumbers are with the slab held still, so by the reduced mass the stretch of a bond to one of its atoms is too low, by up to about half where that atom is much the lighter.", "search": "The learned potential PET-MAD relaxed 112 starts, which were made by docking it at random sites. It then tried 96 changes to the lowest. Another learned potential relaxed 144 more starts. DFT relaxed 5 of the proposed structures. Its state came from none of those searches' starts, but from a second search or a saddle's descent.", "known_errors": ["Against 9 binding energies of H, O and small molecules on Ru, Rh and Ir, derived from measurements, the mean absolute error was 0.33 eV (29% of the mean size) in rev-vdW-DF2, 0.49 (43%) in r²SCAN+rVV10, 0.33 (29%) in optB88-vdW and 0.29 (25%) in RPBE. In rev-vdW-DF2, all of them were too strong. RPBE's error is mostly that of NH₃ and two alkanes, which it binds too weakly or not at all. In rev-vdW-DF2, 7 differences between them of over 0.2 eV (0.61 on average) were 25% off, and 100% had the right sign. So rev-vdW-DF2 missed our pass mark (0.2 eV and 25%, with differences under 50% off and 85% right in sign). Trends between faces are barely tested. No measured case had a halogen, a precursor or a large ligand, or was on Mo or a compound.", "In all 26 whole reactions that were checked against tabulated enthalpies (of metal halides, carbonyls and RuO₄), all four methods put the way from the gaseous precursor to the film too far uphill, by a mean 1.6 to 1.9 eV a molecule (47% to 57% of the mean size). Their spread doesn't show this error, and how it's shared among the steps is unknown.", "A random 75 early fragments were searched again, about three times as hard and from another seed. In rev-vdW-DF2 that found a state over 0.1 eV lower (3% of a mean formation energy) in 6 of them, by at most 0.8 eV. The larger ones among them had had about 50 to 65 starts on PET-MAD, where later ones have 112."], "first_starts_that_became_something_else_on_PET-MAD": {"Al(C2H5)(dmap)* + C2H5*": 13, "Al(dmap)* + 2 C2H5*": 1}, "adsorption_energy_eV": {"reaction": "Al(C2H5)2(dmap)(g) → Al(C2H5)2(dmap)*", "rev-vdW-DF2": -1.8, "r²SCAN+rVV10": -1.93, "optB88-vdW": -1.93, "RPBE": -0.14, "range": "1.79 eV, 123% of their mean size (0.13 eV without RPBE)", "signs": "agree"}, "formation_energy_eV": {"reaction": "Al(solid) + 9 CH4(g) + H2O(g) + NH3(g) → Al(C2H5)2(dmap)* + 9.5 H2(g)", "rev-vdW-DF2": 3.99, "r²SCAN+rVV10": 4.65, "optB88-vdW": 3.53, "RPBE": 7.64, "range": "4.11 eV, 83% of their mean size (1.12 eV without RPBE)", "signs": "agree"}, "desorption": {"about": "Whole, by detailed balance with an ideal gas, assuming that every collision sticks with no barrier, on 15 sites a nm². It may react sooner. The adsorbate's atoms vibrate harmonically on a rigid slab, with imaginary modes and those under 50 cm⁻¹ raised to that, which understates the entropy of what is loosely bound.", "°C": [200, 300, 400], "rev-vdW-DF2_zero_point_change_on_adsorbing_eV": 0.01, "free_energy_of_adsorption_at_10_Pa_eV": {"rev-vdW-DF2": [-0.32, -0.02, 0.28], "r²SCAN+rVV10": [-0.44, -0.14, 0.16], "optB88-vdW": [-0.44, -0.14, 0.15]}, "log10_rate_constant_per_s": {"rev-vdW-DF2": [0.4, 3.6, 5.8], "r²SCAN+rVV10": [-0.9, 2.5, 4.9], "optB88-vdW": [-1.0, 2.5, 4.8], "range": [1.4, 1.1, 1.0]}, "unbound_at_this_structure_or_too_weakly_bound_for_a_rate_in": ["RPBE"]}, "in_rev-vdW-DF2": {"bonded": "Al to 3 Al; O to 1 Al; N to 1 Al", "bonds_to_the_slab_Å": {"Al1–Al(s)": [2.8, 2.8, 3.17], "O22–Al(s)": [1.9], "N26–Al(s)": [2.23]}, "own_bonds_Å": {"Al1–C2": 2.0, "C2–C5": 1.54, "Al1–C9": 2.01, "C9–C12": 1.54, "C16–C20": 1.53, "Al1–O22": 1.9, "C20–O22": 1.45, "C20–C23": 1.53, "C23–N26": 1.49, "N26–C27": 1.49, "N26–C31": 1.48}, "bader_charge_e": -0.64, "bader_charges_e": {"Al1": 1.91, "C2": -0.64, "C5": 0.03, "C9": -0.64, "C12": 0.03, "C16": 0.01, "C20": 0.48, "O22": -1.44, "C23": 0.28, "N26": -1.09, "C27": 0.27, "C31": 0.28}, "work_function_eV": {"clean": 4.06, "with_it": 3.35}, "largest_move_of_a_slab_atom_Å": 0.46, "wavenumbers_cm-1": "52 63 68 72 84 90 104 107 115 133 138 152 173 177 189 196 205 215 223 240 266 286 313 322 334 375 423 436 476 494 514 547 589 594 641 803 830 880 886 903 912 929 938 978 981 986 1007 1029 1071 1078 1117 1156 1160 1162 1166 1211 1216 1221 1279 1298 1351 1354 1360 1362 1370 1380 1390 1395 1400 1415 1427 1433 1434 1435 1441 1441 1444 1446 1454 1455 2861 2863 2886 2902 2906 2908 2910 2910 2916 2917 2933 2943 2952 2957 2984 2987 2993 2996 2999 3020 3047 3066", "poses_and_their_eV_above_it_on_the_structures_mesh": [["Al to 3 Al; O to 1 Al; N to 1 Al", 0.0], ["Al to 2 Al; O to 1 Al; N to 1 Al", 0.2], ["O to 1 Al", 0.35], ["Al to 3 Al and 1 Cu; O to 1 Al; N to 1 Al", 0.57]], "structure_Å": "Al1 0.00 0.00 2.32; C2 0.18 1.74 3.30; H3 0.99 2.34 2.85; H4 0.53 1.47 4.31; C5 -1.09 2.61 3.42; H6 -1.90 2.07 3.94; H7 -1.48 2.90 2.44; H8 -0.90 3.54 3.99; C9 -1.14 -1.38 3.23; H10 -1.17 -2.33 2.67; H11 -0.64 -1.62 4.19; C12 -2.58 -0.92 3.52; H13 -3.18 -1.71 4.00; H14 -3.11 -0.64 2.59; H15 -2.61 -0.04 4.18; C16 3.41 0.20 3.60; H17 2.79 1.09 3.75; H18 3.97 0.00 4.53; H19 4.14 0.40 2.80; C20 2.55 -1.01 3.23; H21 1.83 -1.20 4.05; O22 1.74 -0.72 2.07; C23 3.46 -2.23 3.10; H24 4.34 -1.97 2.48; H25 3.83 -2.43 4.12; N26 2.91 -3.50 2.55; C27 3.85 -4.58 2.96; H28 3.88 -4.65 4.06; H29 3.50 -5.54 2.54; H30 4.85 -4.36 2.57; C31 1.58 -3.79 3.13; H32 0.85 -3.05 2.79; H33 1.62 -3.79 4.23; H34 1.25 -4.79 2.79; Al(s) -0.88 -1.10 -0.09; Al(s) 2.29 -0.73 0.25; Al(s) -0.02 1.44 -0.08; Al(s) 2.78 -3.71 0.33"}, "run_times": ["a search for a fragment's poses with the learned potential PET-MAD (144 atoms): 1,142 s on 16 vCPUs (AMD EPYC).", "relaxations with a learned potential, and not DFT (144 atoms): 40 s on one shared H100.", "rev-vdW-DF2 relaxation of a slab, 6 runs (110 to 144 atoms): 31 to 1,101 s each on 16 vCPUs (AMD EPYC, Intel Xeon).", "rev-vdW-DF2 single point on a slab, with a search for lower electronic states, 3 runs (110 to 144 atoms): 26 to 308 s each on 16 vCPUs (AMD EPYC).", "r²SCAN+rVV10 single point on a slab, with a search for lower electronic states, 2 runs (110 to 144 atoms): 165 to 306 s each on 16 vCPUs (AMD EPYC).", "optB88-vdW single point on a slab, with a search for lower electronic states, 2 runs (110 to 144 atoms): 61 to 106 s each on 16 vCPUs (AMD EPYC, Intel Xeon).", "RPBE single point on a slab, with a search for lower electronic states, 2 runs (110 to 144 atoms): 47 to 76 s each on 16 vCPUs (AMD EPYC).", "rev-vdW-DF2 force constants of an adsorbate by finite differences in the DFT code, 6 runs (144 atoms): 879 to 3,171 s each on 16 vCPUs (AMD EPYC, Intel Xeon)."]}